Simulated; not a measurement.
{"formula": "NiTa2O6", "space_group": "P321", "property": "infrared spectrum", "method": {"name": "r²SCAN+U (U = 2.4 eV on Ni), from the harmonic vibrations at Γ and the Born charges, with those charges from Berry phases, and with the electronic permittivity in HSE06", "program": "dft", "known_error": "In our tests of r²SCAN on 200 measured infrared and Raman lines of 41 crystals, half of the frequencies were within 1.6% and nine in ten within 7%, soft ones worst, but no intensity was compared with a measurement; none of those tests was on a magnet."}, "notes": ["In our tests HSE06's electronic permittivity was 5% below the measured one in MnO, and 7 to 25% below PBEsol+U's in four oxides.", "By symmetry, the optical modes are 12A1, seen in Raman spectra alone; 14A2, seen in infrared spectra alone; and 26E, seen in both Raman and infrared spectra.", "Only a few kinds of bond are examined in naming a mode's motion, so it may also stretch others.", "The magnetic order has less symmetry than the atoms, and the modes are averaged over its domains, so any splitting that it causes is left out.", "The lines are at their harmonic, transverse frequencies. Stability away from Γ wasn't calculated. Intensities are areas, averaged over directions and for a mole of the formula as it's written. A relative one has the largest as 100, and is null where symmetry forbids the line. Brackets give the direction of the field that is absorbed. Only the main shares of the kinetic energy are given.", "The values leave out spin–orbit coupling.", "The remaining notes are on the crystal's structure and ground state.", "In our tests on oxides of divalent Mn or Ni, the gap in r²SCAN with a U was mostly too narrow, by up to 1.8 eV.", "With spin–orbit coupling a gap in r²SCAN+U is usually too narrow, so it needn't be nearer the real one than the gap without.", "r²SCAN+U can choose the wrong magnetic order, or give one to a crystal that really has none."], "caution": "Some of these results are doubtful; see the notes after them.", "values": {"infrared_active_lines": 40, "strongest_line_cm-1": 298, "its_intensity_km_per_mol": 1594, "total_intensity_km_per_mol": 13253, "highest_polar_longitudinal_frequency_cm-1": 847, "lines": [{"frequency_cm-1": 65, "symmetry": "A2 (∥ c)", "relative_intensity": 4, "raman_active": false, "kinetic_energy": "Ta 96%"}, {"frequency_cm-1": 95, "symmetry": "A1", "relative_intensity": null, "raman_active": true, "kinetic_energy": "Ta 95%"}, {"frequency_cm-1": 117, "symmetry": "E (⊥ c)", "relative_intensity": 0, "raman_active": true, "kinetic_energy": "Ta 72%, Ni 18%"}, {"frequency_cm-1": 123, "symmetry": "E (⊥ c)", "relative_intensity": 0, "raman_active": true, "kinetic_energy": "Ta 71%, Ni 18%"}, {"frequency_cm-1": 135, "symmetry": "A2 (∥ c)", "relative_intensity": 23, "raman_active": false, "kinetic_energy": "Ni 50%, Ta 34%, O 15%"}, {"frequency_cm-1": 144, "symmetry": "E (⊥ c)", "relative_intensity": 2, "raman_active": true, "kinetic_energy": "Ta 84%"}, {"frequency_cm-1": 151, "symmetry": "E (⊥ c)", "relative_intensity": 0, "raman_active": true, "kinetic_energy": "Ta 87%"}, {"frequency_cm-1": 161, "symmetry": "A2 (∥ c)", "relative_intensity": 57, "raman_active": false, "kinetic_energy": "Ta 38%, O 32%, Ni 31%"}, {"frequency_cm-1": 176, "symmetry": "A1", "relative_intensity": null, "raman_active": true, "kinetic_energy": "Ni 77%"}, {"frequency_cm-1": 197, "symmetry": "E (⊥ c)", "relative_intensity": 0, "raman_active": true, "kinetic_energy": "Ta 91%"}, {"frequency_cm-1": 220, "symmetry": "A2 (∥ c)", "relative_intensity": 19, "raman_active": false, "kinetic_energy": "Ta 82%, O 18%"}, {"frequency_cm-1": 222, "symmetry": "A1", "relative_intensity": null, "raman_active": true, "kinetic_energy": "Ta 79%"}, {"frequency_cm-1": 228, "symmetry": "E (⊥ c)", "relative_intensity": 55, "raman_active": true, "kinetic_energy": "Ni 48%, O 27%, Ta 25%"}, {"frequency_cm-1": 230, "symmetry": "A2 (∥ c)", "relative_intensity": 34, "raman_active": false, "kinetic_energy": "O 40%, Ni 38%, Ta 22%"}, {"frequency_cm-1": 243, "symmetry": "E (⊥ c)", "relative_intensity": 7, "raman_active": true, "kinetic_energy": "O 61%, Ni 25%"}, {"frequency_cm-1": 249, "symmetry": "A2 (∥ c)", "relative_intensity": 41, "raman_active": false, "kinetic_energy": "O 45%, Ni 38%, Ta 17%"}, {"frequency_cm-1": 252, "symmetry": "E (⊥ c)", "relative_intensity": 2, "raman_active": true, "kinetic_energy": "Ni 58%, O 29%"}, {"frequency_cm-1": 258, "symmetry": "E (⊥ c)", "relative_intensity": 3, "raman_active": true, "kinetic_energy": "O 66%, Ni 20%"}, {"frequency_cm-1": 269, "symmetry": "E (⊥ c)", "relative_intensity": 0, "raman_active": true, "kinetic_energy": "O 49%, Ni 42%"}, {"frequency_cm-1": 294, "symmetry": "A1", "relative_intensity": null, "raman_active": true, "kinetic_energy": "O 86%"}, {"frequency_cm-1": 296, "symmetry": "A2 (∥ c)", "relative_intensity": 1, "raman_active": false, "kinetic_energy": "O 66%, Ni 18%, Ta 16%"}, {"frequency_cm-1": 298, "symmetry": "E (⊥ c)", "relative_intensity": 100, "raman_active": true, "kinetic_energy": "O 77%, Ni 16%"}, {"frequency_cm-1": 304, "symmetry": "E (⊥ c)", "relative_intensity": 77, "raman_active": true, "kinetic_energy": "O 77%, Ni 18%"}, {"frequency_cm-1": 332, "symmetry": "A2 (∥ c)", "relative_intensity": 0, "raman_active": false, "kinetic_energy": "O 91%"}, {"frequency_cm-1": 353, "symmetry": "A1", "relative_intensity": null, "raman_active": true, "kinetic_energy": "O 97%"}, {"frequency_cm-1": 356, "symmetry": "E (⊥ c)", "relative_intensity": 15, "raman_active": true, "kinetic_energy": "O 96%"}, {"frequency_cm-1": 379, "symmetry": "E (⊥ c)", "relative_intensity": 0, "raman_active": true, "kinetic_energy": "O 92%"}, {"frequency_cm-1": 389, "symmetry": "E (⊥ c)", "relative_intensity": 0, "raman_active": true, "kinetic_energy": "O 93%"}, {"frequency_cm-1": 395, "symmetry": "A2 (∥ c)", "relative_intensity": 0, "raman_active": false, "kinetic_energy": "O 95%"}, {"frequency_cm-1": 408, "symmetry": "E (⊥ c)", "relative_intensity": 0, "raman_active": true, "kinetic_energy": "O 97%"}, {"frequency_cm-1": 412, "symmetry": "A2 (∥ c)", "relative_intensity": 8, "raman_active": false, "kinetic_energy": "O 95%"}, {"frequency_cm-1": 418, "symmetry": "A1", "relative_intensity": null, "raman_active": true, "kinetic_energy": "O 99%", "motion": "stretches Ta–O"}, {"frequency_cm-1": 433, "symmetry": "E (⊥ c)", "relative_intensity": 0, "raman_active": true, "kinetic_energy": "O 98%"}, {"frequency_cm-1": 434, "symmetry": "E (⊥ c)", "relative_intensity": 3, "raman_active": true, "kinetic_energy": "O 97%"}, {"frequency_cm-1": 456, "symmetry": "A1", "relative_intensity": null, "raman_active": true, "kinetic_energy": "O 99%"}, {"frequency_cm-1": 458, "symmetry": "E (⊥ c)", "relative_intensity": 1, "raman_active": true, "kinetic_energy": "O 94%"}, {"frequency_cm-1": 467, "symmetry": "E (⊥ c)", "relative_intensity": 40, "raman_active": true, "kinetic_energy": "O 96%"}, {"frequency_cm-1": 471, "symmetry": "A2 (∥ c)", "relative_intensity": 81, "raman_active": false, "kinetic_energy": "O 97%", "motion": "stretches Ta–O"}, {"frequency_cm-1": 476, "symmetry": "A1", "relative_intensity": null, "raman_active": true, "kinetic_energy": "O 98%"}, {"frequency_cm-1": 512, "symmetry": "A2 (∥ c)", "relative_intensity": 40, "raman_active": false, "kinetic_energy": "O 95%", "motion": "stretches Ta–O"}, {"frequency_cm-1": 533, "symmetry": "A1", "relative_intensity": null, "raman_active": true, "kinetic_energy": "O 98%", "motion": "stretches Ta–O"}, {"frequency_cm-1": 536, "symmetry": "E (⊥ c)", "relative_intensity": 53, "raman_active": true, "kinetic_energy": "O 98%", "motion": "stretches Ta–O"}, {"frequency_cm-1": 579, "symmetry": "E (⊥ c)", "relative_intensity": 65, "raman_active": true, "kinetic_energy": "O 97%", "motion": "stretches Ta–O"}, {"frequency_cm-1": 592, "symmetry": "A2 (∥ c)", "relative_intensity": 36, "raman_active": false, "kinetic_energy": "O 96%", "motion": "stretches Ta–O"}, {"frequency_cm-1": 630, "symmetry": "A1", "relative_intensity": null, "raman_active": true, "kinetic_energy": "O 97%", "motion": "stretches Ta–O"}, {"frequency_cm-1": 631, "symmetry": "E (⊥ c)", "relative_intensity": 40, "raman_active": true, "kinetic_energy": "O 97%", "motion": "stretches Ta–O"}, {"frequency_cm-1": 637, "symmetry": "E (⊥ c)", "relative_intensity": 21, "raman_active": true, "kinetic_energy": "O 96%", "motion": "stretches Ta–O"}, {"frequency_cm-1": 679, "symmetry": "A1", "relative_intensity": null, "raman_active": true, "kinetic_energy": "O 97%", "motion": "stretches Ta–O"}, {"frequency_cm-1": 701, "symmetry": "A2 (∥ c)", "relative_intensity": 3, "raman_active": false, "kinetic_energy": "O 93%", "motion": "stretches Ta–O"}, {"frequency_cm-1": 829, "symmetry": "E (⊥ c)", "relative_intensity": 0, "raman_active": true, "kinetic_energy": "O 98%", "motion": "stretches Ta–O"}, {"frequency_cm-1": 839, "symmetry": "E (⊥ c)", "relative_intensity": 0, "raman_active": true, "kinetic_energy": "O 97%", "motion": "stretches Ta–O"}, {"frequency_cm-1": 887, "symmetry": "A1", "relative_intensity": null, "raman_active": true, "kinetic_energy": "O 99%", "motion": "stretches Ta–O"}]}, "structure": {"cell": {"a": 8.646, "c": 4.571}, "sites": [["Ni", "1a", 0, 0, 0], ["Ni", "2d", "1/3", "2/3", 0.4952], ["Ta", "3e", 0.6376, 0, 0], ["Ta", "3f", 0.3034, 0, 0.5], ["O", "6g", 0.1021, 0.5427, 0.7385], ["O", "6g", 0.1103, 0.8796, 0.7643], ["O", "6g", 0.2118, 0.7793, 0.2572]], "relaxed_in": "r²SCAN+U (U = 2.4 eV on Ni)", "starting_structure": "a calculated one from the Alexandria database"}, "ground_state": {"method": "r²SCAN+U", "program": "dft", "energy_above_hull_meV_per_atom": 0, "magnetic_order": "ferrimagnetic", "kind_of_order_is_decided_in_this_method": false}, "notes_on_the_results": {"notes": ["The second strongest line, at 471 cm⁻¹, is 81% as strong as the strongest, so a small error could make them change places.", "The Born charges, as means over directions and each element's atoms, are 2.16 for Ni, 7.21 for Ta and −2.76 for O. A line's dipole needn't follow from the mean Born charges, since their principal values run from −5.11 to −1.19 for O.", "The remaining notes are on the crystal's structure and ground state.", "The magnetic order is undecided, since the lowest states are too close to rank with confidence.", "The gap depends on the order: in r²SCAN+U and on the same k-points, another state, with opposed spins and no net moment, has a gap that is 0.12 eV wider."]}, "run_times": {"this_property": ["r²SCAN+U finite-difference Γ-point phonons with their ground state (27 atoms, 36 k-points, spin-polarised): 34 min on 16 vCPUs (AMD EPYC).", "r²SCAN+U single point with Berry-phase polarisation, 55 runs (27 atoms, 45 k-points, spin-polarised): 85 s to 2.9 min each on 16 vCPUs (AMD EPYC), summing to 2.0 h.", "HSE06 single point (27 atoms, 16 k-points, spin-polarised): 70 s on 16 vCPUs (AMD EPYC).", "HSE06 DFPT permittivity and Born charges with their ground state (27 atoms, 16 k-points, spin-polarised): 11 min on 32 vCPUs (AMD EPYC).", "Together these used 47 vCPU-hours."]}}